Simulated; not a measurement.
{"formula": "RaMg3Pb2", "space_group": "C2/m", "property": "relaxed structure and formation energy", "method": {"name": "r²SCAN", "program": "our DFT code", "known_error": "On alloys and other crystals with few anions or none in our tests, it missed measured formation enthalpies by 0.05 eV per atom and volumes by 1.5% on average."}, "notes": ["A learned potential took the relaxation's first steps, and DFT finished it. No distortion of lower symmetry was looked for, except any that an order of spins or orbitals brings, so the crystal may be unstable against one.", "The values with spin–orbit coupling rest on a further run, with no atom moved. All the others leave it out. In our tests on six compounds, our DFT code and VASP differed by 0.01 eV per atom on average in the coupling's effect on the formation energy.", "The hull is built from a list of measured and predicted phases of these elements, in the same method. Most of those were relaxed by a learned potential and then loosely by DFT, which in a few left the potential's cell as it was.", "Without spin–orbit coupling, which lowers free atoms of Tl, Pb, Bi and Po, the cohesive energy is too high.", "The states at the Fermi level are averaged over about 0.1 eV.", "A label such as Mg1 counts that element's sites, in the structure's order.", "The formation energy is relative to bcc Ra, hcp Mg and fcc Pb.", "Our list of phases has no other structure of this formula, so none was compared.", "Nearly all the compounds of Ra from which the hull is built are copies of like elements' compounds, so a missing competing phase is likelier than usual.", "Radium has no stable isotope, so this crystal is radioactive."], "structure": {"cell": {"a": 18.503, "b": 4.821, "c": 9.24, "beta": 115.01}, "sites": [["Ra", "4i", 0.1417, 0, 0.0536], ["Mg", "4i", 0.0489, 0, 0.3886], ["Mg", "4i", 0.3149, 0, 0.5455], ["Mg", "4i", 0.4122, 0, 0.3535], ["Pb", "4i", 0.1993, 0, 0.6944], ["Pb", "4i", 0.4818, 0, 0.8064]], "relaxed_in": "r²SCAN", "before_relaxation": {"source": "a guess, made by putting other elements into another crystal's structure, with its cell estimated from like compounds, by learned potentials and a fit to DFT's volumes", "space_group": "C2/m", "cell": {"a": 18.882, "b": 4.872, "c": 9.228, "beta": 115.23}, "sites": [["Ra", "4i", 0.141, 0, 0.0498], ["Mg", "4i", 0.0517, 0, 0.3917], ["Mg", "4i", 0.3129, 0, 0.54], ["Mg", "4i", 0.414, 0, 0.3563], ["Pb", "4i", 0.2003, 0, 0.6968], ["Pb", "4i", 0.4787, 0, 0.8008]]}}, "values": {"formation_energy_eV_per_atom": -0.377, "energy_above_hull_meV_per_atom": 11, "cohesive_energy_eV_per_atom": 2.42, "band_gap_eV": 0.0, "states_at_fermi_level_per_eV_per_atom": 0.25, "unenhanced_sommerfeld_coefficient_mJ_per_K2_per_mol_of_atoms": 0.6, "density_g_per_cm3": 6.34, "volume_Å3_per_atom": 31.12, "magnetic_order": "none", "formation_energy_with_spin_orbit_eV_per_atom": -0.396, "band_gap_with_spin_orbit_eV": 0.0, "states_at_fermi_level_with_spin_orbit_per_eV_per_atom": 0.34, "dimensions_of_bonding": 3, "is_polar": false, "nearest_neighbours_Å": {"Mg–Pb": 2.91, "Ra–Pb": 3.75}, "neighbours": {"Ra": "7 Pb (4 at 3.75, 1 at 3.89 and 2 at 3.90 Å) and 7 Mg at 4.12 to 4.31 Å", "Mg1": "3 Pb (2 at 2.92 and 1 at 3.01 Å), 7 Mg at 3.25 to 3.41 Å and 2 Ra at 4.12 and 4.13 Å", "Mg2": "4 Pb (1 at 2.99, 1 at 3.01 and 2 at 3.21 Å), 5 Mg (1 at 3.01, 2 at 3.25 and 2 at 3.35 Å) and 3 Ra (2 at 4.20 and 1 at 4.31 Å)", "Mg3": "3 Pb (1 at 2.91 and 2 at 3.08 Å), 6 Mg at 3.01 to 3.41 Å and 2 Ra at 4.22 Å [1 more Pb at 3.82 Å]", "Pb1": "6 Mg at 2.99 to 3.21 Å and 3 Ra (2 at 3.75 and 1 at 3.89 Å)", "Pb2": "4 Mg (1 at 2.91, 2 at 2.92 and 1 at 3.01 Å), 1 Pb at 3.35 Å and 4 Ra (2 at 3.75 and 2 at 3.90 Å) [1 more Mg at 3.82 Å]"}, "lowest_mixture_of_other_formulas": [{"formula": "RaMg2Pb2", "space_group": "P4/nmm", "share_of_atoms": 0.833, "formation_energy_eV_per_atom": -0.466, "structure_is_by_analogy": true}, {"formula": "Mg", "share_of_atoms": 0.167}], "energy_above_that_mixture_meV_per_atom": 11}, "notes_on_the_results": {"notes": ["The relaxed crystal is itself among the listed phases, one built by analogy with a form of BaMg₃Pb₂.", "No moments survive from a start with parallel spins.", "It has no gap, as the valence and conduction bands overlap, by at least 0.31 eV.", "With spin–orbit coupling it has no gap, as the valence and conduction bands overlap by at least 0.28 eV. Without it there is none, as they overlap by at least 0.31 eV. The two overlaps come from different k-points, so a change in them needn't all be the coupling's."]}, "run_times": {"relaxation_and_ground_state": ["The learned potential PET-MAD, first guess at the structure, which DFT may not use (12 atoms): 12 s on 4 vCPUs (Intel Xeon).", "Our DFT code, r²SCAN single point, 2 runs (12 atoms): 36 s (96 k-points, light settings) and 56 s (24 k-points, spin-polarised) on 4 vCPUs (Intel Xeon).", "Our DFT code, r²SCAN single point, 2 runs (12 atoms): 20 s (96 k-points, spin-polarised, light settings) and 21 s (240 k-points) on 16 vCPUs.", "Our DFT code, r²SCAN relaxation (12 atoms, 108 k-points, 6 steps): 59 s on 16 vCPUs (Intel Xeon).", "Our DFT code, r²SCAN single point with band energies, 3 runs (12 atoms, 135 k-points): from 23 s (bands at 38 k-points) to 42 s (bands at 182 k-points) on 16 vCPUs (Intel Xeon), summing to 94 s.", "Our DFT code, r²SCAN single point with density of states (12 atoms, 72 k-points, 576-point k-mesh for the density of states): 34 s on 16 vCPUs (Intel Xeon).", "Our DFT code, r²SCAN+SOC single point with density of states (12 atoms, 72 k-points, 576-point k-mesh for the density of states): 8.6 min on 16 vCPUs (Intel Xeon).", "Our DFT code, r²SCAN+SOC single point with band energies (12 atoms, 72 k-points, bands at 12 k-points): 2.4 min on 16 vCPUs (Intel Xeon).", "Together these used 4.1 vCPU-hours."]}}